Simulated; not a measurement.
{"formula": "Ti3GeO8", "space_group": "C222", "property": "Raman spectrum", "method": {"name": "harmonic modes at Γ, from force constants, Born charges and Raman tensors by perturbation theory in r²SCAN, with Placzek's formula for a powder's areas at 532 nm and 300 K, off resonance", "program": "The DFT code, with our own scripts for the modes, their symmetries and their areas", "known_error": "In our tests on 40 insulators, half of 110 measured Raman lines were met within 1.4%, and nine in ten within 7%; the line of largest area was the one that is measured strongest in 8 of 10 crystals (whose spectra we took from memory), and no efficiency was set against a measured one."}, "notes": ["Strongest means of largest area. Widths aren't calculated, and a narrow line may stand taller.", "Only a few kinds of bond are examined in naming a mode's motion, so it may also stretch others.", "The remaining notes are on the crystal's structure and ground state.", "The gap in r²SCAN is typically 20 to 30% too narrow, by our tests."], "caution": "Some of these results are doubtful; see the notes after them.", "structure": {"cell": {"a": 5.296, "b": 9.565, "c": 5.297}, "sites": [["Ti", "2a", 0, 0, 0], ["Ti", "4k", 0.25, 0.25, 0.7498], ["Ge", "2c", 0.5, 0, 0.5], ["O", "4g", 0, 0.2047, 0], ["O", "4h", 0, 0.301, 0.5], ["O", "8l", 0.2472, 0.4593, 0.7456]], "relaxed_in": "r²SCAN", "starting_structure": "a calculated one from the Alexandria database"}, "values": {"lines_allowed_by_symmetry": 33, "strongest_line_cm-1": 176, "strongest_line_percent_of_area": 22, "strongest_line_efficiency_1e-9_per_cm_per_sr": 750, "total_efficiency_1e-9_per_cm_per_sr": 3400, "lines": [{"frequency_cm-1": 126, "symmetry": "B2", "area_percent_of_strongest": "<1", "kinetic_energy_and_motion": "O 92%"}, {"frequency_cm-1": 126, "symmetry": "B3", "area_percent_of_strongest": 2, "kinetic_energy_and_motion": "O 93%"}, {"frequency_cm-1": 170, "symmetry": "B3", "area_percent_of_strongest": 96, "kinetic_energy_and_motion": "Ti 88%"}, {"frequency_cm-1": 176, "symmetry": "B1", "area_percent_of_strongest": 100, "kinetic_energy_and_motion": "Ti 63%, Ge 26%"}, {"frequency_cm-1": 189, "symmetry": "B3", "area_percent_of_strongest": 5, "kinetic_energy_and_motion": "Ti 53%, Ge 25%, O 22%"}, {"frequency_cm-1": 210, "symmetry": "B2", "area_percent_of_strongest": "<1", "kinetic_energy_and_motion": "Ti 59%, Ge 30%"}, {"frequency_cm-1": 220, "symmetry": "B1", "area_percent_of_strongest": 12, "kinetic_energy_and_motion": "O 90%"}, {"frequency_cm-1": 222, "symmetry": "B3", "area_percent_of_strongest": 8, "kinetic_energy_and_motion": "O 86%"}, {"frequency_cm-1": 289, "symmetry": "B1", "area_percent_of_strongest": 6, "kinetic_energy_and_motion": "O 69%, Ti 26%"}, {"frequency_cm-1": 299, "symmetry": "B3", "area_percent_of_strongest": 8, "kinetic_energy_and_motion": "O 65%, Ti 20%"}, {"frequency_cm-1": 337, "symmetry": "B1", "area_percent_of_strongest": 2, "kinetic_energy_and_motion": "Ti 40%, O 31%, Ge 29%"}, {"frequency_cm-1": 345, "symmetry": "B3", "area_percent_of_strongest": 1, "kinetic_energy_and_motion": "O 75%, Ti 18%"}, {"frequency_cm-1": 349, "symmetry": "B2", "area_percent_of_strongest": 13, "kinetic_energy_and_motion": "O 71%, Ti 16%; stretches Ti–O"}, {"frequency_cm-1": 370, "symmetry": "B1", "area_percent_of_strongest": 2, "kinetic_energy_and_motion": "O 86%"}, {"frequency_cm-1": 381, "symmetry": "A", "area_percent_of_strongest": 3, "kinetic_energy_and_motion": "Ti 58%, O 42%"}, {"frequency_cm-1": 389, "symmetry": "B2", "area_percent_of_strongest": 1, "kinetic_energy_and_motion": "O 68%, Ti 29%; stretches Ti–O"}, {"frequency_cm-1": 392, "symmetry": "A", "area_percent_of_strongest": 3, "kinetic_energy_and_motion": "O 93%"}, {"frequency_cm-1": 397, "symmetry": "B2", "area_percent_of_strongest": 27, "kinetic_energy_and_motion": "Ti 71%, Ge 22%"}, {"frequency_cm-1": 447, "symmetry": "B1", "area_percent_of_strongest": 3, "kinetic_energy_and_motion": "O 89%; stretches Ti–O"}, {"frequency_cm-1": 453, "symmetry": "B3", "area_percent_of_strongest": 3, "kinetic_energy_and_motion": "O 58%, Ti 27%, Ge 16%"}, {"frequency_cm-1": 466, "symmetry": "A", "area_percent_of_strongest": "<1", "kinetic_energy_and_motion": "O 68%, Ti 32%"}, {"frequency_cm-1": 505, "symmetry": "B1", "area_percent_of_strongest": 5, "kinetic_energy_and_motion": "O 90%; stretches Ti–O"}, {"frequency_cm-1": 506, "symmetry": "B2", "area_percent_of_strongest": "<1", "kinetic_energy_and_motion": "Ti 72%, O 20%"}, {"frequency_cm-1": 517, "symmetry": "A", "area_percent_of_strongest": 46, "kinetic_energy_and_motion": "O 99%; stretches Ti–O"}, {"frequency_cm-1": 521, "symmetry": "B3", "area_percent_of_strongest": 9, "kinetic_energy_and_motion": "O 64%, Ti 33%; stretches Ti–O"}, {"frequency_cm-1": 527, "symmetry": "B2", "area_percent_of_strongest": 6, "kinetic_energy_and_motion": "O 96%"}, {"frequency_cm-1": 565, "symmetry": "A", "area_percent_of_strongest": 14, "kinetic_energy_and_motion": "O 100%"}, {"frequency_cm-1": 611, "symmetry": "B3", "area_percent_of_strongest": 2, "kinetic_energy_and_motion": "O 95%; stretches Ti–O"}, {"frequency_cm-1": 645, "symmetry": "B2", "area_percent_of_strongest": 2, "kinetic_energy_and_motion": "O 98%; stretches Ge–O and Ti–O"}, {"frequency_cm-1": 703, "symmetry": "B1", "area_percent_of_strongest": 33, "kinetic_energy_and_motion": "O 99%; stretches Ti–O"}, {"frequency_cm-1": 711, "symmetry": "B3", "area_percent_of_strongest": 30, "kinetic_energy_and_motion": "O 98%; stretches Ti–O"}, {"frequency_cm-1": 816, "symmetry": "A", "area_percent_of_strongest": 2, "kinetic_energy_and_motion": "O 98%; stretches Ti–O and Ge–O"}, {"frequency_cm-1": 827, "symmetry": "B1", "area_percent_of_strongest": 2, "kinetic_energy_and_motion": "O 99%; stretches Ti–O"}], "optical_modes_by_where_symmetry_allows_them": {"Raman": "6A", "Raman and infrared": "9B1 + 8B2 + 10B3"}, "mean_electronic_permittivity": 5.42}, "ground_state": {"method": "r²SCAN", "program": "dft", "energy_above_hull_meV_per_atom": 30, "magnetic_order": "none"}, "notes_on_the_results": {"notes": ["The line at 170 cm⁻¹ is 96% as strong as the strongest, so a small error could make them change places.", "In the vibration at 176 cm⁻¹, with the largest move of an atom taken as 0.1 Å, the first-order changes of length include −0.04 to +0.04 Å for Ge–O (1.89 to 1.90 Å long) and −0.05 to +0.05 Å for Ti–O (1.92 to 2.00 Å long, and changing most at 1.92).", "For the three strongest lines, the sites with at least 15% of the kinetic energy are: Ti2 (47%), Ge (26%) and Ti1 (17%) in the B1 line at 176 cm⁻¹; Ti1 (46%) and Ti2 (41%) in the B3 line at 170 cm⁻¹; O3 (89%) in the A line at 517 cm⁻¹. An element's sites are numbered in the structure's order.", "With a least direct gap of only 2.80 eV in r²SCAN, the Raman strengths are rough, and in our test a gap of 1.2 eV gave ZnO the wrong strongest line. They grow fast as a gap narrows, so any error in the gap shows in them, and a laser of 2.33 eV that is near the real gap, or above it, gives other strengths, by resonance.", "Polar modes are given at their transverse frequencies, with only the Raman area that is scattered within about 15 cm⁻¹ of those. Their longitudinal and oblique waves scatter at other frequencies, up to 851 cm⁻¹, and are left out of the lines, the total and the shares.", "A separate calculation of its harmonic spectrum, by frozen waves, found no imaginary mode at its own wavevectors."]}, "run_times": {"this_property": ["r²SCAN DFPT Γ-point phonons, permittivity and Born charges with their ground state (12 atoms, 5×5×5 k-mesh, further k-points of its own for the field's response): 3.0 min on 4 vCPUs (Intel Xeon Platinum 8488C).", "r²SCAN DFPT Raman tensors and χ⁽²⁾ with their ground state (12 atoms, 5×5×5 k-mesh, further k-points of its own for the field's response): 33 s on 16 vCPUs (AMD EPYC).", "Together these used 21 vCPU-minutes."]}}